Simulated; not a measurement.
{"material": "amorphous Si₂N₂O", "defect": "Pt in place of Si", "method": "These results are calculated by density functional theory, in the hybrid HSE06 unless a key names another functional. The film is modelled by 6 periodic cells, with no surface, which were chosen from 32 for a low energy, a wide gap and few dangling bonds. First the learned potential PET-MAD-S 1.6 quenched 1 from the melt at about 60 K/ps, with springs to keep hot anions from pairing; learned NEP potentials quenched 5 from the melt at about 4 K/ps and a chosen density, with springs against gas molecules, and the learned PET-MAD-S 1.6 annealed those. r²SCAN then aged each by keeping whichever of over 100 local disturbances lowered it, and r²SCAN+rVV10 relaxed it to zero stress. Plain r²SCAN then relaxed its atoms once more. Each site is a random Si atom of a cell. The film only relaxes about the defect, and isn't melted or annealed with it, so an impurity that was there during growth may be bonded otherwise. Our plane-wave PAW DFT code relaxed each charge at fixed volume and spin, first in r²SCAN (500 eV) from distorted starts and from the neighbouring charges' structures, and then in HSE06 (450 eV) from the best of those, at the k-point (¼, ¼, ¼), with Γ too for the band edges. Spin–orbit coupling and zero-point motion are left out. Charged cells have Kumagai and Oba's correction, and vertical levels that of Gake et al., both in our own code, with the film's dielectric constants from perturbation theory in r²SCAN, at Γ in one to three of its cells.", "known_error": "In our tests, mostly on vacancies, H and main-group guests in oxides and nitrides, a site's thermodynamic level in HSE06 moved by 0.05 eV in VASP at the same structures (root mean square), by 0.2 in a cell four times as large, and by 0.2 with 60% more starts, which moved a mean of six sites by 0.1. Most hardly moved, and a few by 1 eV or more. Those starts moved HSE06's vertical levels by 0.4 eV, and formation energies in both HSE06 and r²SCAN by 0.2, apart from two sites in Si₃N₄. Where we compared them, HSE06's gaps of such cells lay from about 1.5 eV under measured ones (SiO₂ and AlN) to about 1 over (Nb₂O₅), so whether a level near an edge is in a real film's gap isn't settled.", "check_against_measurements": "We found no measured level of an identified defect in an amorphous nitride. In HSE06, eleven vertical levels in amorphous oxides were 0.9 eV from measured absorption, photoemission and detrapping energies (root mean square), which misses our bar of 0.6, though an absorption also has the attraction that these leave out. The error in a change was 1.2 eV, against 2.1 for predicting none. HSE06's thermodynamic levels in two silicate glasses failed against redox potentials in melts: under 80% of pairs were in order, and changes were worse than predicting none. A melt compensates each charge and these cells don't, and the errors follow the defect's charge, by about 1 eV for each unit.", "definitions": "A level is the Fermi level at which two relaxed charges are equal in energy, whatever barrier lies between them. A vertical level keeps the atoms of its first charge, and has no attraction between electron and hole. Each method's edges are its own highest filled and lowest empty levels of the same cell with nothing added. They can be tail states, and they and the film's own traps can lie on the miscoordinated atoms that a fast quench leaves. U is the level at which a charge gains an electron less that at which it loses one. It is given only at sites where every carrier is on or beside the defect, and the spin on the Pt changes in both steps with no bond between anions made or broken, so its mean needn't be the difference of the mean levels. A carrier counts as spread if under about half of it lies in a sphere of 15 atoms' volume. So small a cell can't hold a shallow, hydrogen-like state. A state with no unpaired electron is spin-restricted. Each method has its own state of each charge, which is the lowest that it found, except that one with a spread carrier has to be 0.7 eV lower to count, and one with a carrier trapped elsewhere 0.5 eV. Charges that weren't tried can be lower, as the film itself can trap further carriers. A bond is any contact within 0.45 Å of the covalent radii's sum that no third atom bridges at over 80°. Formation energies have the Fermi level at the method's own valence edge, and exchange atoms with fcc Pt and Si. They leave out what the glass itself gained, where undoing the defect shows a gain. If the Pt held all the change, its formal valence would be the charge plus 4. An atom's spin or share is that in its Voronoi cell.", "charges_tried": ["+1", "0", "−1", "−2"], "charges_left_out_as_too_large_for_the_cell": ["−3", "−4"], "site": "1 of 6", "place_angstrom": [8.79, 9.6, 5.28], "bonds_of_the_Si_that_was_there_in_r2scan": "O at 1.65, N at 1.71, N at 1.77, N at 1.85 Å", "the_host_cells_atoms_by_number_of_bonds_in_r2scan": {"N": {"3": 44}, "O": {"2": 22}, "Si": {"4": 44}}, "structure_before_relaxing_made_from_the_r2scan_host": {"lattice_angstrom": [[11.022, -0.137, 0.061], [-0.137, 10.921, 0.035], [0.061, 0.035, 10.791]], "positions_angstrom": {"N1": [3.45, 0.89, 3.95], "N2": [7.99, 3.3, 9.17], "N3": [1.53, 9.65, 4.34], "N4": [6.12, 5.06, 7.89], "N5": [3.49, 0.44, 9.02], "N6": [10.26, 2.83, 3.14], "N7": [5.55, 7.4, 6.23], "N8": [6.37, 1.04, 4.39], "N9": [5.03, 4.61, 10.49], "N10": [3.64, 9.05, 10.58], "N11": [4.93, 0.68, 6.58], "N12": [4.88, 2.7, 8.5], "N13": [4.54, 2.79, 2.05], "N14": [6.62, 2.12, 0.44], "N15": [1.38, 8.79, 1.58], "N16": [0.16, 9.2, 6.72], "N17": [6.08, 4.74, 2.17], "N18": [4.64, 6.94, 9.14], "N19": [0.5, 1.02, 10.42], "N20": [4.67, 9.4, 4.94], "N21": [1.73, 7.89, 9.53], "N22": [10.86, 1.03, 7.78], "N23": [0.22, 6.28, 5.93], "N24": [6.95, 2.76, 6.6], "N25": [2.53, 2.38, 7.16], "N26": [7.3, 9.43, 4.46], "N27": [10.36, 9.59, 9.31], "N28": [8.84, 5.11, 7.34], "N29": [10.56, 7.89, 3.03], "N30": [3.05, 0.75, 0.91], "N31": [2.53, 7.8, 6.18], "N32": [8.3, 6.75, 2.13], "N33": [10.37, 7.36, 0.24], "N34": [9.1, 0.98, 10.05], "N35": [9.21, 7.87, 5.26], "N36": [0.75, 1.43, 5.12], "N37": [8.6, 5.72, 10.04], "N38": [2.05, 6.96, 3.7], "N39": [0.64, 3.85, 7.04], "N40": [9.26, 0.19, 4.24], "N41": [9.79, 4.44, 0.94], "N42": [3.1, 6.57, 0.95], "N43": [4.09, 9.12, 7.78], "N44": [10.11, 7.2, 8.21], "O45": [8.88, 10.09, 6.84], "O46": [9.87, 9.85, 1.2], "O47": [10.54, 3.34, 9.5], "O48": [2.37, 10.61, 6.56], "O49": [6.84, 0.93, 8.58], "O50": [6.06, 7.17, 3.55], "O51": [3.49, 4.93, 3.18], "O52": [5.25, 3.57, 4.64], "O53": [3.29, 4.76, 8.22], "O54": [2.64, 5.07, 5.75], "O55": [0.96, 5.16, 2.22], "O56": [7.74, 3.3, 3.99], "O57": [2.48, 2.73, 9.91], "O58": [1.22, 2.88, 1.32], "O59": [0.76, 0.7, 2.84], "O60": [7.61, 0.08, 2.02], "O61": [5.17, 0.2, 2.26], "O62": [9.73, 3.52, 5.61], "O63": [5.55, 10.76, 10.72], "O64": [5.86, 6.99, 0.84], "O65": [9.43, 5.41, 3.97], "O66": [7.38, 7.38, 8.23], "Si67": [5.92, 6.76, 7.84], "Si68": [9.25, 3.81, 4.11], "Si69": [10.39, 4.69, 6.56], "Si70": [5.65, 3.52, 0.91], "Si71": [5.9, 1.73, 7.52], "Si72": [6.59, 2.67, 4.93], "Si73": [6.59, 6.4, 2.18], "Si74": [6.31, 0.56, 1.16], "Si75": [4.82, 4.06, 3.15], "Si76": [1.79, 0.45, 4.12], "Si77": [10.37, 7.54, 6.53], "Si78": [-0.01, 8.1, 9.4], "Si79": [3.89, 10.71, 10.58], "Si80": [7.62, 0.06, 3.66], "Si81": [3.29, 2.1, 8.67], "Si82": [3.92, 1.23, 2.32], "Si83": [9.26, 6.14, 0.75], "Si84": [4.81, 4.37, 8.78], "Si85": [4.87, 0.24, 4.88], "Si86": [9.22, 4.12, 10.12], "Si87": [6.03, 8.3, 4.73], "Si88": [10.08, 10.69, 10.61], "Si89": [1.87, 6.44, 5.35], "Si90": [4.15, 8.36, 6.25], "Si91": [1.65, 9.28, 5.99], "Si92": [9.28, 7.0, 3.66], "Si93": [0.86, 2.12, 6.69], "Si94": [7.5, 4.04, 7.65], "Si95": [10.61, 1.26, 3.86], "Si96": [2.34, 4.12, 7.06], "Si97": [3.67, 10.72, 7.55], "Si98": [4.69, 6.29, 10.82], "Si99": [10.53, 1.73, 9.34], "Si100": [10.69, 8.48, 1.47], "Si101": [2.33, 8.04, 0.41], "Si102": [8.66, 6.42, 8.5], "Si103": [7.6, 1.76, 9.76], "Si104": [0.05, 3.86, 1.82], "Si105": [10.28, 10.24, 7.7], "Si106": [1.23, 8.39, 3.25], "Si107": [1.76, 1.75, 0.3], "Si108": [2.42, 5.86, 2.42], "Si109": [3.47, 8.23, 9.07], "Pt110": [8.79, 9.6, 5.28]}}, "gap_in_hse06_ev": 5.14, "gap_in_r2scan_ev": 4.16, "levels": [{"charges": "+1/0", "above_valence_edge_in_hse06_ev": 0.24, "below_conduction_edge_in_hse06_ev": 4.89, "above_valence_edge_in_r2scan_ev": -0.2, "notes_on_hse06": ["Here the spin changes on the atoms beside the Pt, and hardly on the Pt itself."]}, {"charges": "0/−1", "above_valence_edge_in_hse06_ev": 1.99, "below_conduction_edge_in_hse06_ev": 3.15, "above_valence_edge_in_r2scan_ev": 1.39}, {"charges": "−1/−2", "above_valence_edge_in_hse06_ev": 2.94, "below_conduction_edge_in_hse06_ev": 2.2, "above_valence_edge_in_r2scan_ev": 2.16}], "vertical_levels": [{"from_charge": "+1", "to_charge": "0", "above_valence_edge_in_hse06_ev": 1.07, "below_conduction_edge_in_hse06_ev": 4.07}, {"from_charge": "0", "to_charge": "+1", "above_valence_edge_in_hse06_ev": -0.43, "below_conduction_edge_in_hse06_ev": 5.57, "notes_on_hse06": ["Here it lies within the valence band."]}, {"from_charge": "0", "to_charge": "−1", "above_valence_edge_in_hse06_ev": 3.42, "below_conduction_edge_in_hse06_ev": 1.72}, {"from_charge": "−1", "to_charge": "0", "above_valence_edge_in_hse06_ev": 0.92, "below_conduction_edge_in_hse06_ev": 4.22}, {"from_charge": "−1", "to_charge": "−2", "above_valence_edge_in_hse06_ev": 4.42, "below_conduction_edge_in_hse06_ev": 0.72}], "u_by_charge_in_hse06_ev": {"−1": 0.95}, "states_in_hse06": [{"charge": "+1", "unpaired_electrons": 1, "carriers": "on or beside the defect", "lowest_of_the_charges_tried_at_fermi_levels": "below 0.24 eV", "formation_energy_in_r2scan_ev": 6.47, "correction_included_in_hse06_ev": 0.45, "bonds_of_the_added_Pt": "N at 1.95, O at 2.00, N at 2.03, N at 2.13, N at 2.22, N at 2.34 Å", "atoms_with_most_spin": [{"atom": "N26", "spin": 0.73, "from_the_added_atom_angstrom": 1.9, "bonds": "Si at 1.82, Si at 1.84, Pt at 1.95 Å"}, {"atom": "Pt110", "spin": 0.15}], "other_minima": [{"uncorrected_energy_over_this_in_hse06_ev": 0.13, "unpaired_electrons": 1}, {"uncorrected_energy_over_this_in_hse06_ev": 0.6, "unpaired_electrons": 3, "carriers": "some trapped elsewhere in the film"}, {"uncorrected_energy_over_this_in_hse06_ev": 0.65, "unpaired_electrons": 3}], "unpaired_electrons_tried_in_either_method": [1, 3, 5], "starts": {"HSE06": 7, "r²SCAN": 17}, "largest_force_ev_per_angstrom": 0.011, "relaxed_positions_of_atoms_that_moved_over_0.15_angstrom": {"N15": [1.26, 8.69, 1.62], "N16": [-0.09, 9.19, 6.37], "N26": [7.45, 9.43, 4.34], "N29": [10.34, 8.19, 3.26], "N35": [8.97, 7.42, 5.35], "N40": [9.32, 0.44, 4.13], "O48": [2.23, 10.56, 6.68], "O65": [9.67, 5.31, 3.8], "Si77": [10.26, 7.38, 6.53], "Si80": [7.73, 0.2, 3.63], "Si100": [10.56, 8.55, 1.53], "Si105": [10.15, 10.25, 7.62], "Pt110": [9.29, 9.39, 4.98]}}, {"charge": "0", "unpaired_electrons": 0, "carriers": "on or beside the defect", "lowest_of_the_charges_tried_at_fermi_levels": "above 0.24 eV and below 1.99 eV", "formation_energy_in_r2scan_ev": 6.27, "bonds_of_the_added_Pt": "O at 1.99, N at 2.00, N at 2.04, N at 2.13, N at 2.25, N at 2.39 Å", "other_minima": [{"uncorrected_energy_over_this_in_hse06_ev": 0.56, "unpaired_electrons": 2}], "unpaired_electrons_tried_in_either_method": [0, 2, 4], "starts": {"HSE06": 2, "r²SCAN": 16}, "largest_force_ev_per_angstrom": 0.023, "relaxed_positions_of_atoms_that_moved_over_0.15_angstrom": {"N15": [1.27, 8.7, 1.62], "N16": [-0.05, 9.18, 6.42], "N26": [7.45, 9.38, 4.29], "N29": [10.35, 8.17, 3.24], "N35": [8.99, 7.41, 5.36], "N40": [9.31, 0.43, 4.16], "O48": [2.25, 10.57, 6.67], "O65": [9.66, 5.33, 3.8], "Si77": [10.27, 7.39, 6.53], "Si100": [10.56, 8.54, 1.54], "Pt110": [9.31, 9.4, 5.02]}}, {"charge": "−1", "unpaired_electrons": 1, "carriers": "on or beside the defect", "lowest_of_the_charges_tried_at_fermi_levels": "above 1.99 eV and below 2.94 eV", "formation_energy_in_r2scan_ev": 7.66, "correction_included_in_hse06_ev": 0.1, "bonds_of_the_added_Pt": "N at 1.98, N at 2.05, N at 2.14, O at 2.20, N at 2.31 Å", "atoms_with_most_spin": [{"atom": "Pt110", "spin": 0.58}, {"atom": "O45", "spin": 0.27, "from_the_added_atom_angstrom": 2.2, "bonds": "Si at 1.58, Pt at 2.20 Å"}], "other_minima": [{"uncorrected_energy_over_this_in_hse06_ev": 0.37, "unpaired_electrons": 1}], "unpaired_electrons_tried_in_either_method": [1, 3], "starts": {"HSE06": 2, "r²SCAN": 14}, "largest_force_ev_per_angstrom": 0.015, "relaxed_positions_of_atoms_that_moved_over_0.15_angstrom": {"N16": [-0.08, 9.24, 6.47], "N26": [7.37, 9.4, 4.26], "N35": [8.97, 7.47, 5.33], "N40": [9.22, 0.53, 4.23], "O45": [8.67, 10.13, 7.22], "O65": [9.57, 5.33, 3.83], "Si77": [10.24, 7.46, 6.5], "Pt110": [9.13, 9.51, 5.16]}}, {"charge": "−2", "unpaired_electrons": 0, "carriers": "on or beside the defect", "lowest_of_the_charges_tried_at_fermi_levels": "above 2.94 eV", "formation_energy_in_r2scan_ev": 9.83, "correction_included_in_hse06_ev": 0.7, "bonds_of_the_added_Pt": "O at 1.97, N at 1.98, N at 2.01 Å", "unpaired_electrons_tried_in_either_method": [0, 2], "starts": {"HSE06": 1, "r²SCAN": 18}, "largest_force_ev_per_angstrom": 0.046, "relaxed_positions_of_atoms_that_moved_over_0.15_angstrom": {"N6": [10.43, 3.03, 3.15], "N8": [6.5, 0.89, 4.4], "N26": [7.44, 9.14, 3.95], "N27": [10.6, 9.62, 9.43], "N35": [8.94, 7.61, 5.41], "N40": [9.26, 0.62, 3.98], "O45": [8.73, 10.11, 7.54], "O50": [6.0, 6.98, 3.61], "O52": [5.32, 3.42, 4.58], "O55": [1.02, 5.29, 2.11], "O58": [1.3, 3.01, 1.27], "O59": [0.89, 0.84, 2.81], "O60": [7.61, -0.01, 1.89], "Si72": [6.71, 2.55, 4.88], "Si80": [7.84, -0.06, 3.55], "Si92": [9.11, 7.1, 3.7], "Si95": [10.66, 1.41, 3.78], "Pt110": [8.1, 9.34, 5.85]}}]}